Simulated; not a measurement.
{"formula": "PdGeBi", "space_group": "C2/m", "property": "optical response and colour of a metal", "method": {"name": "r²SCAN", "program": "dft", "known_error": "In our tests on 21 metals, its reflectance near 633 nm missed the measured one by 4 percentage points in the median, but by 19 to 28 in copper, TiN and AuAl₂, and in an earlier test by 38 in VN."}, "notes": ["The spectrum is that of independent particles, without local fields or spin–orbit coupling. The free electrons' damping isn't calculated, but taken as 0.1 eV. The transitions between bands are smeared by 0.1 eV, and their lifetimes, which would smooth peaks and dips, are left out.", "A reflectance is a flat surface's at normal incidence, and the colour is that of its mirror reflection in daylight. They and ε are means over polarisations. The film is free-standing and has that mean ε, and the sunlight is AM1.5G. The sphere is far smaller than the wavelength, and a value for a range is a mean over photon energy.", "The lowest plasmon is taken as the first energy at which ε₁ rises through zero with an ε₂ under 2, or under 5 if that zero is sharp. The strongest peak of energy loss can lie far higher. Over 8 eV ε₁ often grazes zero, so the plasmon can be many eV wide, and another zero could have counted. Its energy hasn't been tested against measurement."], "structure": {"cell": {"a": 8.777, "b": 4.039, "c": 7.644, "beta": 97.08}, "sites": [["Pd", "4i", 0.1856, 0, 0.2652], ["Ge", "4i", 0.3664, 0, 0.5488], ["Bi", "4i", 0.1343, 0, 0.866]], "relaxed_in": "r²SCAN", "starting_structure": "a calculated one from the Alexandria database"}, "values": {"unscreened_plasma_energy_of_free_electrons_eV": 4.91, "least_unscreened_plasma_energy_over_polarisations_eV": 4.43, "polarisation_of_plasmon_and_onset": "in the direction in which the crystal conducts best", "lowest_plasmon_eV": 15.45, "interband_onset_eV": null, "reflectance_percent": {"450 nm": 61, "550 nm": 65, "633 nm": 64, "650 nm": 63}, "permittivity_at_633_nm": {"ε1": -6.8, "ε2": 29}, "interband_ε2": {"0.5 eV": 52, "0.75 eV": 49, "1 eV": 49, "1.25 eV": 42, "1.5 eV": 28, "2 eV": 28, "3 eV": 13, "5 eV": 7.4}, "plasmonic_quality_−ε1/ε2_at_633_nm": 0.24, "colour_CIELAB": {"L*": 84, "a*": -2, "b*": 3, "C*": 3}, "sunlight_absorbed_by_an_opaque_piece_percent": 34, "daylight_through_a_10_nm_film_percent": 17, "width_of_hyperbolic_range_eV": 0.0, "absorption_of_a_small_sphere_in_water_um2_per_um3": {"400 to 700 nm": 14, "700 to 1350 nm": 4.1}, "mean_interband_ε2_from_800_to_2500_nm": 44}, "ground_state": {"method": "r²SCAN", "program": "dft", "energy_above_hull_meV_per_atom": 110, "magnetic_order": "none"}, "notes_on_the_results": {"notes": ["The free electrons' plasma energy is 4.91 eV (5.5 along b, 4.7 at 18° from a and 4.4 at 25° from c). The plasmon is given for light polarised in the direction in which the crystal conducts best. With the transitions between bands, the lowest plasmon lies at 15.45 eV, where that polarisation's ε₁ rises through zero and ε₂, with the free electrons' part, is 0.87.", "For light polarised in the direction in which the crystal conducts best, the ε₂ of the transitions between bands is already over 1 at 0.3 eV, the lowest energy that is looked at, so no onset is given. A clear window, in which it stays under 1 just above the plasmon, is looked for only where the plasmon lies under 5 eV.", "At 633 nm, by axis, ε is −13 + 34i at 39° from c, −8.6 + 23i along b and 1.2 + 29i at 46° from a. Depending on the polarisation, the reflectance runs from 60 to 68%, a contrast of 8 points.", "The absorption of a small sphere of it in water has no strong, clear peak between 0.5 and 5 eV, but rises to 71 μm² per μm³ by 5 eV. The sphere's plasmon needs ε₁ near −3.5 and a small ε₂.", "From 1.59 eV to 2.02 eV, ε₁ is negative for one polarisation and positive for another, and that is the widest of several such stretches. But to count as hyperbolic it has to be larger in size than ε₂ in both, and no such range is 0.05 eV wide. Within that stretch it comes nearest at 1.76 eV, where ε is −7.8 + 30i at 18° from c and 4.4 + 30i at 25° from a."]}, "run_times": {"this_property": ["r²SCAN single point with independent-particle optics (6 atoms, 450 k-points, 225-point k-mesh for the optics, 97 bands, k·p interpolation between the k-points): 2.8 min on 4 vCPUs (Intel Xeon)."]}}